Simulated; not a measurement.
{"reaction": "[Zn(H₂O)₆]²⁺ + C₅H₅N ⇌ [Zn(C₅H₅N)(H₂O)₅]²⁺ + H₂O", "what": "Binding of C₅H₅N, to give Zn(II) with 1 × pyridine, at a net charge of +2", "ligand": {"name": "pyridine", "as_a_neutral_molecule": "C₅H₅N", "SMILES_without_its_movable_protons,_and_with_its_donors_numbered": "c1cccc[n:1]1"}, "about": "An equilibrium in water at 25 °C and infinite dilution, of the sort that decides what wet etches, cleans and polishes dissolve and keep in solution. A complex here has one central atom, and is given in its lowest form found, with whatever number of bound waters that has. Ions and ligands are crossed to fill series, so many of these species would really precipitate, polymerise or react further, or form too slowly to be seen, and none of that is considered.", "series": ["Binding of C₅H₅N, to give M(II) with 1 × pyridine, at a net charge of +2", "Binding of L, with a charge of 0, to give Zn(II) with 1 × L, at a net charge of +2", "Binding of C₅H₅N, to give Zn(II) with n × pyridine, at a net charge of +2"], "method": {"solvent": "There are two models of the water, both inside a continuum. The fuller one gives each solute 12 explicit outer waters, beyond any that are bound to its centre. The other has no outer waters. The continuum has no hydrogen bonds, and hydrates small or highly charged ions too weakly, so without outer waters a reaction that neutralises charge is often too favourable by many powers of ten.", "structures": "The learned potential OrbMol-v2, with a cheap continuum and corrections from DFT, searched the number of bound waters, the donors, the protons' places, the shape and the conformation. The lowest forms were then relaxed in B3LYP-D4 by PySCF, in C-PCM water with SMD's radii, with def2-SVP on H to F, def2-TZVP on heavier atoms (less the main groups' f functions), and diffuse functions on N, chalcogens and halogens. They were ranked by their free energy in ωB97M-V, the main method, less 8 kJ/mol for each bound water, which is our estimate of its gain from outer waters. The lowest was given outer waters, as were any close second and any likely form with one or two more bound waters, which may last only among outer ones. The lowest of those was then taken, by that method and the potential's vibrations, or by DFT's own where those were in doubt. It's used in every method. The model with no outer waters uses the form from which that cluster was begun, which needn't be its own lowest. Except under its clusters, a species is described below as it is with no outer waters.", "outer_waters": "The learned potential searched about 250 arrangements of the outer waters on that form, and B3LYP-D4 relaxed the whole of the likeliest cluster in which the solute keeps its protons and ligands. Its vibrations are from one-sided differences of DFT's forces, less the potential's estimate of their anharmonic error. A solute X has the chemical potential of X(H₂O)₁₂, less that of (H₂O)₁₂ at a twelfth of the liquid's concentration. One minimum so stands for the liquid's many arrangements. Bound waters may come off as it relaxes, which leaves more than 12 outer ones, and those further ones are subtracted at water's own chemical potential. The solute's conformation isn't searched again among the waters, so it may keep an inner hydrogen bond that they would really open. A free ligand, or an ion with only water's ligands, usually has the mean of two or three independent searches. Any CCSD(T) value with outer waters is ωB97M-V's, plus what CCSD(T) changes in the reaction without them, in which each proton is for this counted as H₃O⁺ less H₂O. There is none if a species has another form among the waters.", "free_energies": "All methods share the terms for nuclear motion: a rigid rotor with B3LYP-D4's unscaled harmonic vibrations, from differences of its forces, with Grimme's free-rotor entropy for modes under about 100 cm⁻¹. Small imaginary wavenumbers, which waters' nearly free turns often give, count as real. The terms include the spin's multiplicity and the symmetry number, which for a complex and its clusters is that of its donors on the nearest ideal polyhedron, halved if it's chiral and its ligand isn't. A linear complex has the whole molecule's, if that is larger. Other forms, conformers and orbital degeneracy aren't counted. Solutes are at 1 mol/L, and water is the pure liquid.", "energies": "Final energies are single points by PySCF, in the def2-TZVPD basis with density fitting, in SMD's continuum of water at 25 °C, with SMD18's radii for Br and I and at least 2 Å for each metal. Elements past Kr have def2's scalar-relativistic core potentials, and there is no other relativity, no spin–orbit coupling and no counterpoise correction. The second continuum is C-PCM, with 1.2 times the van der Waals radii (1.32 Å for H, and at least 2.4 Å for metals) and no surface tensions. The values in a vacuum are on the same structures. There most ions with two or more negative charges don't bind their last electrons, which only the basis holds in. CCSD(T) is a composite estimate of its basis limit in a vacuum, with ωB97M-V's solvation energy added: Hartree–Fock in quadruple zeta, MP2's correlation extrapolated from triple and quadruple zeta (both by PySCF), and Psi4's DLPNO-CCSD(T) less its local MP2 in triple zeta, with its normal cut-offs, but for a tight one on pairs and looser ones on triples. The bases are jun-cc-pV(n+d)Z for H, B to F and Al to Cl, cc-pwCVnZ for the d block, and aug-cc-pwCVnZ less its highest diffuse shell for the heavier p block, with core potentials from Cu on. The d block's outer cores and the heavier p block's d shells are correlated, and other cores are frozen. On 14 small reactions of ours, the local approximation was 0.014 eV (0.6% of their mean size) from canonical CCSD(T) on average, and at most 0.04 eV (3%), and bound every complex a little too weakly.", "water": "With outer waters, a water molecule's chemical potential is the step from (H₂O)₁₂ to (H₂O)₁₃, by the means of about 16 searches of each. Without them, it's that of one molecule in the continuum, at 55.34 mol/L.", "properties": "Charges, spins and Wiberg's bond orders are of ωB97M-V's orbitals in SMD, in intrinsic atomic orbitals that are built on the free atoms' Hartree–Fock orbitals. The frontier levels are that calculation's too, where the lowest empty one is often a diffuse state, and the dipole is about the centre of mass.", "tests": "Of 464 species that were searched again with twice the starts, 13 came out over 14 kJ/mol lower with outer waters, which is 2.5 powers of ten in a constant, and 13 as much higher. The largest fall was 25 kJ/mol. Of 925 searches of outer waters on ions that had several, 1 ended over 25 kJ/mol above their middle one, or the lower of two. Such a stray is left out, but wouldn't be noticed in a complex with a ligand, which nearly always has only one. In 189 reactions with no outer waters, ωB97M-V/def2-QZVPPD was 2.9 kJ/mol from the main method on average (4.2% of their free energies' mean size). In 189 reactions with no outer waters, ωB97M-V by Psi4 was 0.9 kJ/mol from the main method on average (1.3% of their free energies' mean size).", "runs": "The runs below include those on rival forms, whose warnings needn't apply to the forms that are used."}, "results": [{"model": "with 12 outer waters", "equation": "[Zn(H₂O)₆]²⁺ + C₅H₅N ⇌ [Zn(C₅H₅N)(H₂O)₅]²⁺ + H₂O", "known_error": "Against 553 binding constants that were measured, or follow from measured constants, ωB97M-V's values with 12 outer waters were 2.5 powers of ten off on average (50% of their mean size), with a mean error of +1.8. The other methods' average misses were: PBE0-D3(BJ) 3.3, r²SCAN-D4 2.9, CCSD(T) 2.5 (on 131). Between like-charged cases that differ only in the ion or the ligand, the 2741 changes were off by 67% of their measured mean size, and 92% of the 1754 of a power of ten or more had the right sign. Within one oxidation state, the 2708 changes were off by 67% of their measured mean size, and 92% of the 1736 of a power of ten or more had the right sign. The check of ωB97M-V, whose marks were 2 powers of ten, 50% and 85%, was missed. For the 270 with a ligand that we class, like this one, as binding by one donor, the mean error was +0.3, with a standard deviation of 1.9. For the 78 with this case's charges, the mean error was +2.4, with a standard deviation of 1.8. For the 45 with this ion, the mean error was +2.7, with a standard deviation of 2.1. Too few have this ligand to give an error for those.", "scatter": "Independent searches of one solute's outer waters scatter by about 6 kJ/mol, which here is a standard deviation of about 1.3 in the value.", "log₁₀ K of binding": {"ωB97M-V": 3.5, "PBE0-D3(BJ)": 3.8, "r²SCAN-D4": 3.1, "CCSD(T)": 3.6}, "agreement": "The 4 methods agree in sign, and span 0.7, or 20% of ωB97M-V's value. They share the structures and the model of the water, whose errors aren't in that spread."}, {"model": "with no outer waters", "equation": "[Zn(H₂O)₆]²⁺ + C₅H₅N ⇌ [Zn(C₅H₅N)(H₂O)₅]²⁺ + H₂O", "known_error": "Against 553 binding constants that were measured, or follow from measured constants, ωB97M-V's values with no outer waters were 9.3 powers of ten off on average (185% of their mean size), with a mean error of +9.3. The other methods' average misses were: PBE0-D3(BJ) 10.0, r²SCAN-D4 10.1, LC-ωPBE-D3(BJ) 10.4, CCSD(T) 9.1 (on 188). Between like-charged cases that differ only in the ion or the ligand, the 2741 changes were off by 121% of their measured mean size, and 93% of the 1754 of a power of ten or more had the right sign. Within one oxidation state, the 2708 changes were off by 120% of their measured mean size, and 93% of the 1736 of a power of ten or more had the right sign. The check of ωB97M-V, whose marks were 2 powers of ten, 50% and 85%, was missed. For the 270 with a ligand that we class, like this one, as binding by one donor, the mean error was +6.9, with a standard deviation of 5.1. For the 78 with this case's charges, the mean error was +4.3, with a standard deviation of 3.5. For the 45 with this ion, the mean error was +8.0, with a standard deviation of 5.3. Too few have this ligand to give an error for those.", "log₁₀ K of binding": {"ωB97M-V": 1.9, "PBE0-D3(BJ)": 2.3, "r²SCAN-D4": 2.0, "LC-ωPBE-D3(BJ)": 3.0, "CCSD(T)": 2.0}, "agreement": "The 5 methods agree in sign, and span 1.1, or 58% of ωB97M-V's value. They share the structures and the model of the water, whose errors aren't in that spread.", "in_another_continuum": {"ωB97M-V in C-PCM": 2.7}}], "free_energy's_parts_kJ_per_mol": {"ωB97M-V energy in a vacuum": -102.4, "ωB97M-V SMD solvation": 72.3, "B3LYP-D4 nuclear motion, with spin and symmetry": 19.2, "total with no outer waters": -11.0, "ωB97M-V change to the model with outer waters": -9.1, "total with 12 outer waters": -20.0}, "species": [{"species": "[Zn(H₂O)₆]²⁺", "spin": "singlet", "coordination_number": 6, "shape": "octahedral", "bonds_to_the_centre": [{"donor": "H₂O", "B3LYP-D4_lengths_Å": [2.12, 2.12, 2.121, 2.125, 2.128, 2.128], "ωB97M-V_bond_orders": [0.11, 0.11, 0.11, 0.11, 0.11, 0.11]}], "ωB97M-V_charges_e": {"Zn": 1.58, "H₂O, on average": 0.07}, "most_positive_proton": {"on": "O", "ωB97M-V_charge_e": 0.436, "B3LYP-D4_bond_length_Å": 0.971}, "ωB97M-V_levels_eV": {"highest filled": -12.048, "lowest empty": 0.319}, "ωB97M-V_dipole_D": 6.14, "ωB97M-V_SMD_solvation_energy_kJ_per_mol": -912.2, "CCSD_T1_diagnostic": 0.0096, "B3LYP-D4_zero_point_energy_kJ_per_mol": 382.4, "B3LYP-D4_symmetric_stretch_of_the_bonds_to_the_centre_cm⁻¹": 347, "symmetry_number": 24, "searched": {"relaxations by the learned potential": 264, "constitutions ranked by DFT": 9, "forms that DFT began to relax": 6}, "other_forms": [{"form": "[Zn(H₂O)₅]²⁺", "spin": "singlet", "shape": "trigonal bipyramidal", "donors": {"H₂O": 5}, "free_energy_above_it_with_no_outer_waters_kJ_per_mol": {"ωB97M-V": 15.4, "PBE0-D3(BJ)": 12.4, "r²SCAN-D4": 18.5, "LC-ωPBE-D3(BJ)": 10.0}}], "its_clusters_with_outer_waters": [{"hydrogen_bonds_given_to_the_outer_waters": 12, "hydrogen_bonds_taken_from_them": 5, "ωB97M-V_charge_on_them_e": 0.56, "B3LYP-D4_bonds_to_the_centre_Å": {"H₂O": [2.102, 2.126, 2.15, 2.161, 2.169, 2.171]}, "ωB97M-V_chemical_potential_less_that_with_no_outer_waters_kJ_per_mol": -14.2}, {"hydrogen_bonds_given_to_the_outer_waters": 12, "hydrogen_bonds_taken_from_them": 5, "ωB97M-V_charge_on_them_e": 0.54, "B3LYP-D4_bonds_to_the_centre_Å": {"H₂O": [2.125, 2.137, 2.139, 2.141, 2.162, 2.184]}, "ωB97M-V_chemical_potential_less_that_with_no_outer_waters_kJ_per_mol": -15.3}, {"hydrogen_bonds_given_to_the_outer_waters": 11, "hydrogen_bonds_taken_from_them": 4, "ωB97M-V_charge_on_them_e": 0.56, "B3LYP-D4_bonds_to_the_centre_Å": {"H₂O": [2.119, 2.123, 2.126, 2.138, 2.162, 2.198]}, "ωB97M-V_chemical_potential_less_that_with_no_outer_waters_kJ_per_mol": -17.9}]}, {"species": "C₅H₅N", "spin": "singlet", "ωB97M-V_most_negative_donor's_charge_e": -0.41, "ωB97M-V_levels_eV": {"highest filled": -9.622, "lowest empty": 1.202}, "ωB97M-V_dipole_D": 3.32, "ωB97M-V_SMD_solvation_energy_kJ_per_mol": -19.4, "CCSD_T1_diagnostic": 0.0114, "B3LYP-D4_zero_point_energy_kJ_per_mol": 232.2, "symmetry_number": 2, "searched": {"relaxations by the learned potential": 88, "constitutions ranked by DFT": 1, "forms that DFT began to relax": 1}, "its_clusters_with_outer_waters": [{"hydrogen_bonds_given_to_the_outer_waters": 0, "hydrogen_bonds_taken_from_them": 1, "ωB97M-V_charge_on_them_e": -0.12, "ωB97M-V_chemical_potential_less_that_with_no_outer_waters_kJ_per_mol": 17.3}, {"hydrogen_bonds_given_to_the_outer_waters": 0, "hydrogen_bonds_taken_from_them": 1, "ωB97M-V_charge_on_them_e": -0.11, "ωB97M-V_chemical_potential_less_that_with_no_outer_waters_kJ_per_mol": 18.2}, {"hydrogen_bonds_given_to_the_outer_waters": 0, "hydrogen_bonds_taken_from_them": 2, "ωB97M-V_charge_on_them_e": -0.12, "ωB97M-V_chemical_potential_less_that_with_no_outer_waters_kJ_per_mol": 18.0}]}, {"species": "[Zn(C₅H₅N)(H₂O)₅]²⁺", "spin": "singlet", "coordination_number": 6, "shape": "octahedral", "opposite_each_other": ["H₂O and H₂O", "H₂O and H₂O", "H₂O and ring N of C₅H₅N"], "bonds_to_the_centre": [{"donor": "ring N of C₅H₅N", "B3LYP-D4_lengths_Å": [2.086], "ωB97M-V_bond_orders": [0.17]}, {"donor": "H₂O", "B3LYP-D4_lengths_Å": [2.148, 2.151, 2.155, 2.158, 2.16], "ωB97M-V_bond_orders": [0.1, 0.1, 0.1, 0.11, 0.1]}], "ωB97M-V_charges_e": {"Zn": 1.56, "C₅H₅N": 0.1, "H₂O, on average": 0.07}, "most_positive_proton": {"on": "O", "ωB97M-V_charge_e": 0.434, "B3LYP-D4_bond_length_Å": 0.971}, "ωB97M-V_levels_eV": {"highest filled": -10.03, "lowest empty": 0.318}, "ωB97M-V_dipole_D": 11.33, "ωB97M-V_SMD_solvation_energy_kJ_per_mol": -828.5, "CCSD_T1_diagnostic": 0.0107, "B3LYP-D4_zero_point_energy_kJ_per_mol": 557.2, "symmetry_number": 4, "searched": {"relaxations by the learned potential": 176, "constitutions ranked by DFT": 4, "forms that DFT began to relax": 9}, "other_forms": [{"form": "[Zn(C₅H₅N)(H₂O)₄]²⁺", "spin": "singlet", "shape": "trigonal bipyramidal", "donors": {"ring N of C₅H₅N": 1, "H₂O": 4}, "free_energy_above_it_with_no_outer_waters_kJ_per_mol": {"ωB97M-V": 6.5, "PBE0-D3(BJ)": 2.4, "r²SCAN-D4": 8.6, "LC-ωPBE-D3(BJ)": -0.1}}], "B3LYP-D4_harmonic_wavenumbers_cm⁻¹": "31 46 55 59 65 85 89 102 106 111 122 128 134 141 145 160 182 185 226 256 288 295 326 390 394 398 400 409 421 437 541 547 555 558 566 652 664 708 777 892 974 1015 1043 1046 1052 1085 1093 1150 1225 1327 1374 1477 1514 1574 1575 1578 1580 1589 1630 1663 3201 3211 3214 3222 3225 3747 3749 3751 3751 3753 3824 3827 3827 3828 3828", "B3LYP-D4_atoms_Å": "Zn 0.000 0.000 0.000; C -1.578 2.069 1.493; C -2.127 2.757 2.572; C -1.833 2.323 3.866; C -0.998 1.216 4.034; C -0.487 0.584 2.903; N -0.774 1.003 1.657; H -1.785 2.373 0.465; H -2.774 3.617 2.392; H -2.250 2.841 4.734; H -0.741 0.841 5.026; H 0.171 -0.282 2.990; O 0.548 1.834 -0.981; O 0.768 -1.056 -1.718; O -0.460 -1.937 0.806; O -1.884 0.028 -1.056; O 1.972 -0.197 0.847; H 2.663 0.285 0.364; H -1.315 -1.998 1.263; H 1.727 -0.971 -1.845; H 1.200 1.721 -1.691; H -2.141 -0.832 -1.426; H 2.293 -1.111 0.911; H -0.473 -2.643 0.140; H 0.372 -0.788 -2.563; H -1.907 0.645 -1.806; H 0.916 2.521 -0.400", "its_clusters_with_outer_waters": [{"hydrogen_bonds_given_to_the_outer_waters": 9, "hydrogen_bonds_taken_from_them": 4, "ωB97M-V_charge_on_them_e": 0.43, "B3LYP-D4_bonds_to_the_centre_Å": {"ring N of C₅H₅N": [2.105], "H₂O": [2.139, 2.155, 2.16, 2.171, 2.221]}, "ωB97M-V_chemical_potential_less_that_with_no_outer_waters_kJ_per_mol": -16.1}], "the_first_cluster's_B3LYP-D4_atoms_Å": "Zn 0.000 0.000 0.000; C -1.290 1.667 2.151; C -1.666 2.088 3.425; C -1.319 1.298 4.523; C -0.609 0.115 4.306; C -0.268 -0.232 3.001; N -0.601 0.531 1.946; H -1.543 2.254 1.267; H -2.221 3.020 3.545; H -1.598 1.601 5.535; H -0.318 -0.535 5.133; H 0.291 -1.144 2.789; O 0.672 2.004 -0.446; O 0.623 -0.660 -1.937; O -0.726 -2.069 0.352; O -1.943 0.420 -0.832; O 1.984 -0.485 0.736; H 2.698 -0.384 0.059; H -1.487 -2.092 0.952; H 1.194 -1.468 -1.881; H 1.339 1.993 -1.169; H -2.046 -0.076 -1.679; H 2.001 -1.448 0.970; H -0.995 -2.605 -0.441; H -0.170 -0.886 -2.488; H -2.019 1.376 -1.063; H 1.077 2.488 0.326; O 2.332 -4.814 3.102; H 1.629 -5.446 3.321; H 2.494 -4.336 3.930; O -1.706 3.133 -1.243; H -1.671 3.429 -2.166; H -0.777 2.897 -1.011; O 2.313 1.372 -2.565; H 2.340 1.758 -3.453; H 1.663 0.629 -2.598; O 2.437 -2.698 -1.629; H 3.145 -2.021 -1.576; H 2.278 -2.976 -0.698; O -2.599 -1.051 -5.666; H -1.906 -0.745 -6.272; H -3.329 -0.424 -5.796; O 1.724 -3.147 1.003; H 0.755 -3.004 0.948; H 1.900 -3.743 1.769; O 3.925 -0.360 -1.201; H 4.837 -0.116 -0.987; H 3.572 0.351 -1.785; O -1.780 -1.172 -3.040; H -1.846 -2.106 -2.737; H -2.072 -1.136 -3.981; O 1.703 3.282 1.673; H 0.965 3.584 2.225; H 2.119 2.540 2.183; O 0.825 -4.387 -3.082; H 0.794 -4.167 -4.025; H 1.499 -3.781 -2.697; O 2.790 1.084 2.850; H 2.538 0.465 2.122; H 3.759 1.092 2.853; O -1.415 -3.566 -1.801; H -2.011 -4.313 -1.645; H -0.621 -3.934 -2.276"}], "run_times": ["a search by a learned potential (OrbMol-v2, with a cheap continuum), with single points by B3LYP-D4 in C-PCM water in PySCF, 3 runs (3 to 22 atoms): 18 to 226 s each on 8 vCPUs (AMD EPYC).", "relaxation of the likeliest forms by B3LYP-D4 in C-PCM water, in PySCF, 2 runs (19 to 27 atoms): 412 to 705 s each on 8 vCPUs (AMD EPYC).", "a search by a learned potential (OrbMol-v2, with a cheap continuum), with single points and forces by B3LYP-D4 in C-PCM water in PySCF, 2 runs (19 to 27 atoms): 164 to 747 s each on 8 vCPUs (AMD EPYC).", "relaxation of the likeliest forms by B3LYP-D4 in C-PCM water, in PySCF, 2 runs (3 to 11 atoms): 17 to 36 s each on 4 vCPUs (AMD EPYC).", "vibrations by B3LYP-D4 in C-PCM water, in PySCF, 2 runs (3 to 11 atoms): 5 to 100 s each on 4 vCPUs (AMD EPYC, Intel Xeon).", "def2-TZVPD single points in PySCF, in four functionals in SMD water, and in ωB97M-V also in C-PCM and a vacuum, 9 runs (3 to 27 atoms): 11 to 1,318 s each on 4 vCPUs (AMD EPYC).", "vibrations by B3LYP-D4 in C-PCM water, in PySCF, 4 runs (16 to 27 atoms): 155 to 848 s each on 16 vCPUs (AMD EPYC).", "a search of outer waters by a learned potential (OrbMol-v2, with a cheap continuum), 7 runs (47 to 63 atoms): 677 to 1,854 s each on 32 vCPUs (AMD EPYC).", "relaxation with outer waters by B3LYP-D4 in C-PCM water, in PySCF, 7 runs (47 to 63 atoms): 706 to 1,534 s each on 16 vCPUs (AMD EPYC).", "vibrations with outer waters by B3LYP-D4 in C-PCM water, in PySCF, 12 runs (47 to 63 atoms): 1,413 to 3,017 s each on 32 vCPUs (AMD EPYC, Intel Xeon).", "def2-TZVPD single points in PySCF, in three functionals in SMD water, 6 runs (47 to 55 atoms): 808 to 1,275 s each on 16 vCPUs (AMD EPYC, Intel Xeon).", "def2-TZVPD single points in PySCF, in three functionals in SMD water (63 atoms): 943 s on 32 vCPUs (AMD EPYC)."]}